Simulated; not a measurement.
{"material": "LaScO₃/BaSnO₃ on BaSnO₃(001)", "family": "junctions of perovskite oxides", "design": {"substrate": "BaSnO3", "face": "001", "first": "LaScO3", "second": "BaSnO3"}, "junction": "LaScO₃/BaSnO₃ on BaSnO₃(001)", "structure": "perovskite", "substrate": "BaSnO₃", "face": "(001)", "method": {"program": "dft", "version": "0.2.0 for most permittivities and relaxations of superlattices", "settings": "PAW at 520 eV. Each layer is relaxed in r²SCAN as a strained bulk crystal. Its band edges are those of a dielectric-dependent hybrid, which is PBE0 with its share of exact exchange set once to the inverse of the layer's electronic permittivity in r²SCAN. r²SCAN adds the shifts from a finer k-mesh and from spin–orbit coupling. The potentials at the atoms of an r²SCAN superlattice line up the two layers, whose middles are held while the interfaces relax, and the barriers are the mean of its two interfaces'."}, "check_against_measurements": {"summary": "The barrier for holes was compared with five measured junctions (Schafranek et al., 2011; Treske et al., 2015; Baniecki et al., 2017; Kim et al., 2019; Hoffmann et al., 2026), which are too few for a verdict. Two of the five are photoemission values that their authors think 0.3 and 0.4 eV too small, and two more junctions were left out since laboratories disagree. Its mean error was 0.58 eV in a value, more than the measured values' mean size of 0.34 eV, and 0.43 eV in a change between two junctions, which beats predicting no change (0.73 eV) only through one of the five. Two barriers calculated as 1.1 eV were measured as 0.16 and 0.30 eV, and one calculated as −0.54 eV as 0.15 eV. HSE06, which hadn't been chosen beforehand, did better on the same five, with 0.37 eV in a value and 0.16 eV in a change. The barrier for electrons did worse than predicting no change, with a mean error of 1.2 eV on six junctions, whose values were derived from valence offsets and gaps, or from tunnelling fits that their authors call underestimates (Kim et al., 2017 and 2019; Cho et al., 2021). Alloys and the gaps are unchecked.", "properties": {"barrier for holes": {"bar": "missed, with too few cases, an error in a change of 0.43 eV, against a bar of 0.35 and 0.73 for predicting no change, and an error in a value of 0.58 eV, against a bar of 0.17", "least_change_taken_as_resolved": "0.75 eV"}}, "failed": {"barrier for electrons": "an error in a change of 0.83 eV, against a bar of 0.13 and 0.27 for predicting no change"}}, "warnings": "An alloy is one small ordered cell, the interfaces are undoped, and the atoms don't vibrate. Whether a layer could be grown, or would relax its strain, separate or take another structure, is untested. Each bulk layer keeps a centre of inversion, so a ferroelectric is calculated unpolarised. The superlattice's free planes can polarise. In five junctions with a titanate, barring their moves in the plane changed the r²SCAN line-up by up to 0.05 eV. Relaxed in the DFT code's r²SCAN, eleven alloys' lattice constants lay from 0.1% below to 0.8% above the interpolated ones, so an alloy's strains can be out by that much. Two B cations in equal amounts are in rock-salt order, whose gap may be far from a random alloy's. The layers share an AO plane at one interface and a BO₂ plane at the other, and the barriers are the mean of the two. Those planes leave no charge even where the cations' valences differ, so any electron gas is left out.", "definitions": "The barrier for electrons is the second layer's conduction edge less the first's, and that for holes is the first's valence edge less the second's. Of the four methods, the last is the result, and the only one that the check against measurements speaks of. The substrate only sets the lattice in the plane. Strain is positive under tension, against a lattice that in an alloy is interpolated linearly between calculated ones.", "barriers_from_the_first_layer_into_the_second_eV": {"r²SCAN": {"electrons": -3.023, "holes": 0.267}, "HSE06": {"electrons": -3.552, "holes": 0.413}, "dielectric-dependent hybrid": {"electrons": -3.505, "holes": 0.485}, "that hybrid with spin–orbit coupling": {"electrons": -3.507, "holes": 0.493}}, "calculated_alignment": "staggered (type II)", "layers": [{"material": "LaScO₃", "is_an_ordered_model_of_an_alloy": false, "strains_along_the_cell_vectors_in_the_plane_percent": [1.9, 1.9], "principal_strains_in_the_plane_percent": [1.9, 1.9], "strain_along_the_growth_percent": -1.56, "mean_bonds_A": {"Sc–O": 2.123}, "mean_B_O_B_angles_degrees": {"in the plane": 149.8, "across the plane": 145.2}, "electronic_permittivity_r2scan": 4.63, "share_of_exact_exchange": 0.216, "orbitals_of_the_edges_r2scan": {"valence": {"O 2p": 0.976, "La 5p": 0.006, "La 5d": 0.01}, "conduction": {"O 2p": 0.02, "Sc 3d": 0.629, "La 5d": 0.094, "La 4f": 0.256}}, "gap_eV": {"r²SCAN": 4.322, "HSE06": 5.653, "dielectric-dependent hybrid": 6.05, "that hybrid with spin–orbit coupling": 6.044}, "structure_before_relaxing_A": {"symbols": ["O", "O", "O", "O", "O", "O", "O", "O", "O", "O", "O", "O", "Sc", "Sc", "Sc", "Sc", "La", "La", "La", "La"], "cell": [[5.842, 0.0, 0.0], [0.0, 5.842, 0.0], [0.0, 0.0, 8.015902]], "positions": [[1.31445, 1.60655, -0.200415], [4.23545, 1.31445, 0.200415], [1.60655, 4.52755, -0.200415], [4.52755, 4.23545, 0.200415], [0.292075, 0.0, 2.003976], [2.628925, 2.921, 2.003976], [1.31445, 1.60655, 4.208366], [4.23545, 1.31445, 3.807537], [1.60655, 4.52755, 4.208366], [4.52755, 4.23545, 3.807537], [-0.292075, 0.0, 6.011927], [3.213075, 2.921, 6.011927], [0.0, 0.0, 0.0], [2.921, 2.921, 0.0], [0.0, 0.0, 4.007951], [2.921, 2.921, 4.007951], [2.921, 0.0, 2.003976], [0.0, 2.921, 2.003976], [2.921, 0.0, 6.011927], [0.0, 2.921, 6.011927]]}, "structure_after_relaxing_A": {"symbols": ["O", "O", "O", "O", "O", "O", "O", "O", "O", "O", "O", "O", "Sc", "Sc", "Sc", "Sc", "La", "La", "La", "La"], "cell": [[5.842, 0.0, 0.0], [0.0, 5.842, 0.0], [0.0, 0.0, 7.980594]], "positions": [[1.202658, 1.730012, 7.565285], [4.123658, 1.190988, 0.415309], [1.718342, 4.651012, 7.565285], [4.639342, 4.111988, 0.415309], [0.591593, 0.203109, 1.995149], [2.329407, 3.124109, 1.995149], [1.202658, 1.730012, 4.405606], [4.123658, 1.190988, 3.574988], [1.718342, 4.651012, 4.405606], [4.639342, 4.111988, 3.574988], [5.250407, -0.203109, 5.985446], [3.512593, 2.717891, 5.985446], [0.0, -0.0, 0.0], [2.921, 2.921, 0.0], [0.0, -0.0, 3.990297], [2.921, 2.921, 3.990297], [2.967353, -0.247521, 1.995149], [-0.046353, 2.673479, 1.995149], [2.874647, 0.247521, 5.985446], [0.046353, 3.168521, 5.985446]]}}, {"material": "BaSnO₃", "is_an_ordered_model_of_an_alloy": false, "strains_along_the_cell_vectors_in_the_plane_percent": [0.0, 0.0], "principal_strains_in_the_plane_percent": [0.0, 0.0], "strain_along_the_growth_percent": 0.01, "mean_bonds_A": {"Sn–O": 2.066}, "mean_B_O_B_angles_degrees": {"in the plane": 180.0, "across the plane": 180.0}, "electronic_permittivity_r2scan": 4.35, "share_of_exact_exchange": 0.23, "orbitals_of_the_edges_r2scan": {"valence": {"O 2p": 1.0}, "conduction": {"O 2s": 0.264, "Sn 5s": 0.685, "Ba 5s": 0.006, "Ba 6s": 0.045}}, "gap_eV": {"r²SCAN": 1.566, "HSE06": 2.514, "dielectric-dependent hybrid": 3.029, "that hybrid with spin–orbit coupling": 3.031}, "structure_before_relaxing_A": {"symbols": ["O", "O", "O", "O", "O", "O", "O", "O", "O", "O", "O", "O", "Sn", "Sn", "Sn", "Sn", "Ba", "Ba", "Ba", "Ba"], "cell": [[5.842, 0.0, 0.0], [0.0, 5.842, 0.0], [0.0, 0.0, 8.262]], "positions": [[1.31445, 1.60655, -0.206546], [4.23545, 1.31445, 0.206546], [1.60655, 4.52755, -0.206546], [4.52755, 4.23545, 0.206546], [0.292106, 0.0, 2.0655], [2.628894, 2.921, 2.0655], [1.31445, 1.60655, 4.337546], [4.23545, 1.31445, 3.924454], [1.60655, 4.52755, 4.337546], [4.52755, 4.23545, 3.924454], [-0.292106, 0.0, 6.1965], [3.213106, 2.921, 6.1965], [0.0, 0.0, 0.0], [2.921, 2.921, 0.0], [0.0, 0.0, 4.131], [2.921, 2.921, 4.131], [2.921, 0.0, 2.0655], [0.0, 2.921, 2.0655], [2.921, 0.0, 6.1965], [0.0, 2.921, 6.1965]]}, "structure_after_relaxing_A": {"symbols": ["O", "O", "O", "O", "O", "O", "O", "O", "O", "O", "O", "O", "Sn", "Sn", "Sn", "Sn", "Ba", "Ba", "Ba", "Ba"], "cell": [[5.842, 0.0, 0.0], [0.0, 5.842, 0.0], [0.0, 0.0, 8.262715]], "positions": [[1.460458, 1.460565, 8.26254], [4.381458, 1.460435, 0.000175], [1.460542, 4.381565, 8.26254], [4.381542, 4.381435, 0.000175], [0.000294, 3.1e-05, 2.065679], [2.920706, 2.921031, 2.065679], [1.460458, 1.460565, 4.131533], [4.381458, 1.460435, 4.131183], [1.460542, 4.381565, 4.131533], [4.381542, 4.381435, 4.131183], [5.841706, -3.1e-05, 6.197037], [2.921294, 2.920969, 6.197037], [0.0, 0.0, 0.0], [2.921, 2.921, 0.0], [0.0, 0.0, 4.131358], [2.921, 2.921, 4.131358], [2.921014, 0.000143, 2.065679], [-1.4e-05, 2.921143, 2.065679], [2.920986, -0.000143, 6.197037], [1.4e-05, 2.920857, 6.197037]]}}], "superlattice": {"thicknesses_A": {"BaSnO₃": 22.7, "LaScO₃": 25.9}, "atoms_held": [1, 3, 6, 8, 11, 14, 17, 20, 23, 26, 29, 31, 34, 36, 39, 42, 45, 48, 51, 53, 56, 59, 63, 66, 70, 73, 76, 79, 82, 85, 89, 92, 95, 98, 102, 105, 108, 111, 115, 118], "structure_before_relaxing_A": {"symbols": ["O", "O", "O", "O", "O", "O", "O", "O", "O", "O", "O", "O", "O", "O", "O", "O", "O", "O", "O", "O", "O", "O", "O", "O", "O", "O", "O", "O", "O", "O", "O", "O", "O", "Sn", "Sn", "Sn", "Sn", "Sn", "Sn", "Sn", "Sn", "Sn", "Sn", "Sn", "Ba", "Ba", "Ba", "Ba", "Ba", "Ba", "Ba", "Ba", "Ba", "Ba", "Ba", "O", "O", "O", "O", "O", "O", "O", "O", "O", "O", "O", "O", "O", "O", "O", "O", "O", "O", "O", "O", "O", "O", "O", "O", "O", "O", "O", "O", "O", "O", "O", "O", "O", "O", "O", "O", "O", "O", "O", "Sc", "Sc", "Sc", "Sc", "Sc", "Sc", "Sc", "Sc", "Sc", "Sc", "Sc", "Sc", "Sc", "La", "La", "La", "La", "La", "La", "La", "La", "La", "La", "La", "La", "La"], "cell": [[5.842, 0.0, 0.0], [0.0, 5.842, 0.0], [0.0, 0.0, 48.659397]], "positions": [[1.460458, 1.460565, 48.659221], [1.460458, 1.460565, 8.26254], [1.460458, 1.460565, 16.525255], [4.381458, 1.460435, 8.26289], [4.381458, 1.460435, 16.525605], [1.460542, 4.381565, 48.659221], [1.460542, 4.381565, 8.26254], [1.460542, 4.381565, 16.525255], [4.381542, 4.381435, 8.26289], [4.381542, 4.381435, 16.525605], [0.000294, 3.1e-05, 2.065679], [0.000294, 3.1e-05, 10.328394], [0.000294, 3.1e-05, 18.591109], [2.920706, 2.921031, 2.065679], [2.920706, 2.921031, 10.328394], [2.920706, 2.921031, 18.591109], [1.460458, 1.460565, 4.131533], [1.460458, 1.460565, 12.394248], [1.460458, 1.460565, 20.656963], [4.381458, 1.460435, 4.131183], [4.381458, 1.460435, 12.393898], [4.381458, 1.460435, 20.656613], [1.460542, 4.381565, 4.131533], [1.460542, 4.381565, 12.394248], [1.460542, 4.381565, 20.656963], [4.381542, 4.381435, 4.131183], [4.381542, 4.381435, 12.393898], [4.381542, 4.381435, 20.656613], [5.841706, 5.841969, 6.197037], [5.841706, 5.841969, 14.459752], [2.921294, 2.920969, 6.197037], [2.921294, 2.920969, 14.459752], [2.921294, 2.920969, 22.722467], [-0.0, 0.0, -0.0], [-0.0, 0.0, 8.262715], [-0.0, 0.0, 16.52543], [2.921, 2.921, 8.262715], [2.921, 2.921, 16.52543], [-0.0, 0.0, 4.131358], [-0.0, 0.0, 12.394073], [-0.0, 0.0, 20.656788], [2.921, 2.921, 4.131358], [2.921, 2.921, 12.394073], [2.921, 2.921, 20.656788], [2.921014, 0.000143, 2.065679], [2.921014, 0.000143, 10.328394], [2.921014, 0.000143, 18.591109], [5.841986, 2.921143, 2.065679], [5.841986, 2.921143, 10.328394], [5.841986, 2.921143, 18.591109], [2.920986, 5.841857, 6.197037], [2.920986, 5.841857, 14.459752], [1.4e-05, 2.920857, 6.197037], [1.4e-05, 2.920857, 14.459752], [1.4e-05, 2.920857, 22.722467], [1.202658, 1.730012, 24.302306], [1.202658, 1.730012, 32.2829], [1.202658, 1.730012, 40.263494], [4.123658, 1.190988, 25.132924], [4.123658, 1.190988, 33.113518], [4.123658, 1.190988, 41.094112], [4.123658, 1.190988, 0.415309], [1.718342, 4.651012, 24.302306], [1.718342, 4.651012, 32.2829], [1.718342, 4.651012, 40.263494], [4.639342, 4.111988, 25.132924], [4.639342, 4.111988, 33.113518], [4.639342, 4.111988, 41.094112], [4.639342, 4.111988, 0.415309], [0.591593, 0.203109, 26.712764], [0.591593, 0.203109, 34.693358], [0.591593, 0.203109, 42.673952], [2.329407, 3.124109, 26.712764], [2.329407, 3.124109, 34.693358], [2.329407, 3.124109, 42.673952], [1.202658, 1.730012, 29.123221], [1.202658, 1.730012, 37.103815], [1.202658, 1.730012, 45.084409], [4.123658, 1.190988, 28.292603], [4.123658, 1.190988, 36.273197], [4.123658, 1.190988, 44.253791], [1.718342, 4.651012, 29.123221], [1.718342, 4.651012, 37.103815], [1.718342, 4.651012, 45.084409], [4.639342, 4.111988, 28.292603], [4.639342, 4.111988, 36.273197], [4.639342, 4.111988, 44.253791], [5.250407, 5.638891, 22.722467], [5.250407, 5.638891, 30.703061], [5.250407, 5.638891, 38.683655], [5.250407, 5.638891, 46.664249], [3.512593, 2.717891, 30.703061], [3.512593, 2.717891, 38.683655], [3.512593, 2.717891, 46.664249], [0.0, -0.0, 24.717615], [0.0, -0.0, 32.698209], [0.0, -0.0, 40.678803], [2.921, 2.921, 24.717615], [2.921, 2.921, 32.698209], [2.921, 2.921, 40.678803], [2.921, 2.921, -0.0], [0.0, -0.0, 28.707912], [0.0, -0.0, 36.688506], [0.0, -0.0, 44.6691], [2.921, 2.921, 28.707912], [2.921, 2.921, 36.688506], [2.921, 2.921, 44.6691], [2.967353, 5.594479, 26.712764], [2.967353, 5.594479, 34.693358], [2.967353, 5.594479, 42.673952], [5.795647, 2.673479, 26.712764], [5.795647, 2.673479, 34.693358], [5.795647, 2.673479, 42.673952], [2.874647, 0.247521, 22.722467], [2.874647, 0.247521, 30.703061], [2.874647, 0.247521, 38.683655], [2.874647, 0.247521, 46.664249], [0.046353, 3.168521, 30.703061], [0.046353, 3.168521, 38.683655], [0.046353, 3.168521, 46.664249]]}, "structure_after_relaxing_A": {"symbols": ["O", "O", "O", "O", "O", "O", "O", "O", "O", "O", "O", "O", "O", "O", "O", "O", "O", "O", "O", "O", "O", "O", "O", "O", "O", "O", "O", "O", "O", "O", "O", "O", "O", "Sn", "Sn", "Sn", "Sn", "Sn", "Sn", "Sn", "Sn", "Sn", "Sn", "Sn", "Ba", "Ba", "Ba", "Ba", "Ba", "Ba", "Ba", "Ba", "Ba", "Ba", "Ba", "O", "O", "O", "O", "O", "O", "O", "O", "O", "O", "O", "O", "O", "O", "O", "O", "O", "O", "O", "O", "O", "O", "O", "O", "O", "O", "O", "O", "O", "O", "O", "O", "O", "O", "O", "O", "O", "O", "O", "Sc", "Sc", "Sc", "Sc", "Sc", "Sc", "Sc", "Sc", "Sc", "Sc", "Sc", "Sc", "Sc", "La", "La", "La", "La", "La", "La", "La", "La", "La", "La", "La", "La", "La"], "cell": [[5.842, 0.0, 0.0], [0.0, 5.842, 0.0], [0.0, 0.0, 48.659397]], "positions": [[1.276589, 1.599593, 48.294106], [1.460458, 1.460565, 8.26254], [1.458915, 1.46136, 16.485081], [4.381458, 1.460435, 8.26289], [4.383244, 1.466284, 16.583335], [1.574331, 4.565258, 48.297632], [1.460542, 4.381565, 8.26254], [1.455322, 4.37887, 16.469132], [4.381542, 4.381435, 8.26289], [4.37968, 4.381103, 16.572845], [0.183295, 0.011209, 2.058416], [0.000294, 3.1e-05, 10.328394], [0.141374, -0.018904, 18.594224], [2.767838, 2.929986, 2.088474], [2.920706, 2.921031, 10.328394], [2.764584, 2.942036, 18.595883], [1.481797, 1.427474, 4.212824], [1.460458, 1.460565, 12.394248], [1.498466, 1.426281, 20.842994], [4.402425, 1.463472, 4.07019], [4.381458, 1.460435, 12.393898], [4.373199, 1.451943, 20.460153], [1.435534, 4.357268, 4.213535], [1.460542, 4.381565, 12.394248], [1.54039, 4.465863, 20.889226], [4.376031, 4.392743, 4.070048], [4.381542, 4.381435, 12.393898], [4.391608, 4.381497, 20.510656], [5.796212, 5.840093, 6.20548], [5.841706, 5.841969, 14.459752], [2.968233, 2.918722, 6.195455], [2.921294, 2.920969, 14.459752], [3.181601, 2.733727, 22.655154], [-0.037008, 0.018515, -0.006166], [0.0, 0.0, 8.262715], [0.010319, -0.000821, 16.526399], [2.921, 2.921, 8.262715], [2.90627, 2.923896, 16.524734], [0.016245, -0.00653, 4.138987], [0.0, 0.0, 12.394073], [-0.017511, 0.008953, 20.66013], [2.90835, 2.914663, 4.126611], [2.921, 2.921, 12.394073], [2.946554, 2.940168, 20.652369], [2.936631, -0.018525, 2.105317], [2.921014, 0.000143, 10.328394], [2.922802, 0.003874, 18.58837], [5.835435, 2.898862, 2.10045], [5.841986, 2.921143, 10.328394], [5.830879, 2.920816, 18.568261], [2.925647, 5.838111, 6.20195], [2.920986, 5.841857, 14.459752], [-0.002786, 2.916994, 6.201274], [1.4e-05, 2.920857, 14.459752], [0.025602, 2.980833, 22.716849], [1.323173, 1.634103, 24.499087], [1.202658, 1.730012, 32.2829], [1.204756, 1.730855, 40.261072], [4.183792, 1.201268, 25.024164], [4.123658, 1.190988, 33.113518], [4.128118, 1.201492, 41.099867], [4.206346, 1.269158, 0.139482], [1.847521, 4.716506, 24.351055], [1.718342, 4.651012, 32.2829], [1.714119, 4.652236, 40.260017], [4.661624, 4.125244, 25.110681], [4.639342, 4.111988, 33.113518], [4.632969, 4.123073, 41.103424], [4.573225, 4.21183, 0.127561], [0.57804, 0.147905, 26.732105], [0.591593, 0.203109, 34.693358], [0.592292, 0.210879, 42.665086], [2.35422, 3.154118, 26.719186], [2.329407, 3.124109, 34.693358], [2.325437, 3.131957, 42.666117], [1.207801, 1.731617, 29.106632], [1.202658, 1.730012, 37.103815], [1.170889, 1.758278, 45.067808], [4.133878, 1.196058, 28.263257], [4.123658, 1.190988, 36.273197], [4.103714, 1.175517, 44.275506], [1.722522, 4.645575, 29.143549], [1.718342, 4.651012, 37.103815], [1.750987, 4.689841, 45.057585], [4.657958, 4.099056, 28.302914], [4.639342, 4.111988, 36.273197], [4.6655, 4.093397, 44.292655], [5.430461, 5.853659, 22.664968], [5.248131, 5.641819, 30.706408], [5.250407, 5.638891, 38.683655], [5.329358, 5.700841, 46.636513], [3.517236, 2.711241, 30.703884], [3.512593, 2.717891, 38.683655], [3.423972, 2.744489, 46.639101], [0.078141, -0.033195, 24.736105], [0.0, 0.0, 32.698209], [-0.000737, 0.004215, 40.672058], [2.917692, 2.912058, 24.739703], [2.921, 2.921, 32.698209], [2.918865, 2.925302, 40.674752], [2.967621, 2.953939, 0.019834], [0.003129, -0.00964, 28.710813], [0.0, 0.0, 36.688506], [0.021949, -0.001727, 44.646161], [2.936961, 2.932063, 28.709449], [2.921, 2.921, 36.688506], [2.894168, 2.928249, 44.661922], [2.981773, 5.615178, 26.665729], [2.967353, 5.594479, 34.693358], [2.967776, 5.598924, 42.673903], [5.82183, 2.661867, 26.712614], [5.795647, 2.673479, 34.693358], [5.790179, 2.675681, 42.674579], [2.944787, 0.198496, 22.759052], [2.874388, 0.248211, 30.699742], [2.874647, 0.247521, 38.683655], [2.889755, 0.248524, 46.672484], [0.053661, 3.16839, 30.694838], [0.046353, 3.168521, 38.683655], [-0.021966, 3.125907, 46.674416]]}}, "run_times": ["r²SCAN relaxation of a strained layer in the DFT code, 4 runs (20 atoms): 30 to 51 s each on 16 vCPUs (AMD EPYC, Intel Xeon).", "r²SCAN bands and permittivity of a strained layer in the DFT code, 2 runs (20 atoms): 57 to 67 s each on 16 vCPUs (AMD EPYC).", "r²SCAN, HSE06, dielectric-dependent hybrid and spin–orbit levels of a strained layer in the DFT code, 2 runs (20 atoms): 113 to 140 s each on 16 vCPUs (AMD EPYC).", "r²SCAN relaxation of the superlattice (120 atoms): 215 s on 16 vCPUs (AMD EPYC)."]}